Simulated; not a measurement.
{"formula": "BaSrPd", "space_group": "P3m1", "property": "Bader charges", "method": {"name": "r²SCAN+rVV10, with Bader's analysis of the density", "program": "our DFT code", "known_error": "In our tests on over 100 crystals, our DFT code's and VASP's mean charges of an element differed by 0.01 e in the median, and by about 0.3 e at most, in perchlorates, where our DFT code's match a calculation with all the electrons."}, "notes": ["A Bader charge is not an oxidation state: in a salt it's usually smaller, and in an alloy it also counts how the atoms share the space.", "Our own script averages the atoms' charges, and gives any maximum of the density on a bond between two like atoms of a non-metal or metalloid to those atoms.", "Electrons between the atoms, as in an electride, count as an atom's unless the density has a maximum there."], "structure": {"cell": {"a": 4.452, "c": 7.33}, "sites": [["Ba", "1a", 0, 0, 0], ["Sr", "1b", "1/3", "2/3", 0.463], ["Pd", "1c", "2/3", "1/3", 0.2378]], "relaxed_in": "r²SCAN+rVV10", "starting_structure": "a calculated one from the Alexandria database"}, "values": {"mean_charges_e": {"Ba": 0.87, "Sr": 0.88, "Pd": -1.75}, "mean_basin_volumes_Å3": {"Ba": 42.0, "Sr": 39.1, "Pd": 44.8}}, "ground_state": {"method": "r²SCAN+rVV10", "program": "our DFT code", "energy_above_hull_meV_per_atom": 39, "magnetic_order": "none"}, "run_times": {"this_property": ["Our DFT code, r²SCAN+rVV10 single point with Bader charges (3 atoms, 2,025 k-points): 23 s on 4 vCPUs (AMD EPYC)."]}}